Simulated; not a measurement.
{"material": "CaSn₃ on Si(110)", "family": "metallic compounds on silicon and germanium", "design": {"semiconductor": "Si", "face": "(110)", "contact": "CaSn3"}, "name": "CaSn₃ on Si(110)", "semiconductor": "Si", "semiconductor_face": "(110)", "contact": "CaSn3", "contact_structure": "relaxed from COD 5910066", "contact_space_group": "Pm-3m", "spin": "none, so any magnetic order is left out", "terminating_element": null, "segregated_element": null, "method": "Periodic cells of alternating semiconductor and contact, each with two interfaces and its own orientation of the contact, which takes the strain. The learned potential PET-MAD chose each cell's endings and arrangement. Our DFT code then relaxed all but the semiconductor's middle in r²SCAN (PAW, 480 eV). A barrier joins r²SCAN's Fermi level to the bulk's HSE06 band edges through the electrostatic potential in that middle, with spin–orbit coupling in the valence edge. It and the interface energy are means of the cell's two interfaces. The interface energy is against the bulk semiconductor and the strained contact, whose strain energy is the learned potential's, at the chemical potentials given, which are in the middle of any range that is left free, and against the pure element for any added atoms. That with no reservoir has each cell at the potentials that favour it least, of those that the two crystals allow. A relaxation has settled once its forces are under 0.12 eV/Å and the next step promises under 0.03 eV, or once they are under 0.35 eV/Å and two steps have gained under 0.03 eV.", "check_against_measurements": {"summary": "This method failed its comparison with measurements on such contacts. Against published barriers of 12 compound contacts on Si and Ge, half of them sputtered nitrides and most with one reading, it was 0.30 eV off (root mean square). The difference between two contacts was 0.36 eV off, which is worse than the 0.26 eV of predicting none, and had the right sign in only 7 of 18 pairs that differ by 0.2 eV or more. Three of the nitrides, including the worst miss, had an amorphous layer at the interface, which the calculation lacks, but it fails without them too. SiGe and interface energies are unchecked. So these values are this method's, and aren't known to be a real contact's.", "properties": {}}, "notes": ["with one cell, the barrier is that of the arrangement found, and another search could give a different one", "every interface is clean and at 0 K; the search lets the outer 3 to 4 Å of each crystal mix, which for a reactive metal can take up most or all of the contact, as that may be only 11 Å thick", "the search is short and can miss the lowest arrangement, and the barriers have no image lowering or band bending", "the k-mesh is shifted to leave out the zone's centre, so states at a band's very edge aren't sampled; a negative barrier means that the Fermi level lies in the band, and its size is rough", "VASP supplied the band edges' small steps from the k-mesh to the true extrema, and the spin–orbit shift"], "electron_barrier_eV": 0.64, "hole_barrier_eV": 0.48, "hse06_band_gap_eV": 1.12, "interface_energy_J_per_m2": 0.72, "interface_energy_with_no_reservoir_J_per_m2": 0.95, "values_are": "means over the cells", "cells_without_a_result": 0, "barrier_standard_error_eV": 0.14, "barrier_standard_error_is": "from the 0.14 eV by which such a contact's cells usually scatter", "chemical_potentials_against_the_elements_eV": {"Si": 0.0, "Ca": -0.9, "Sn": -0.3}, "cells": [{"contact_face": "(110)", "contact_strains_percent": [-0.6, -0.6], "area_angstrom2": 62.8, "formula": "Ca9Si84Sn21", "electron_barrier_eV": 0.64, "hole_barrier_eV": 0.48, "interface_energy_J_per_m2": 0.72, "rough_electron_barriers_at_the_semiconductors_upper_and_lower_faces_from_the_field_in_its_middle_eV": [0.53, 0.75], "k_mesh": [4, 4, 1], "largest_force_eV_per_angstrom": 0.084, "relaxation_settled": true, "thickest_mixed_layer_angstrom": 0.0, "contact_atoms": 30, "contact_atoms_over_3.6_angstrom_from_the_semiconductors": 19, "structure_from_the_learned_potential": {"lattice_angstrom": [[3.846, 5.44, 0.0], [-7.693, 5.44, 0.0], [4.851, 0.861, 40.553]], "species": ["Sn", "Sn", "Sn", "Ca", "Sn", "Ca", "Sn", "Sn", "Si", "Si", "Si", "Si", "Si", "Si", "Si", "Si", "Si", "Si", "Si", "Si", "Si", "Si", "Si", "Si", "Si", "Si", "Si", "Si", "Si", "Si", "Si", "Si", "Si", "Si", "Si", "Si", "Si", "Si", "Si", "Si", "Si", "Si", "Si", "Si", "Si", "Si", "Si", "Si", "Si", "Si", "Si", "Si", "Si", "Si", "Si", "Si", "Si", "Si", "Si", "Si", "Si", "Si", "Si", "Si", "Si", "Si", "Si", "Si", "Si", "Si", "Si", "Si", "Si", "Si", "Si", "Si", "Si", "Si", "Si", "Si", "Si", "Si", "Si", "Si", "Si", "Si", "Si", "Si", "Si", "Si", "Si", "Si", "Ca", "Sn", "Ca", "Sn", "Sn", "Ca", "Sn", "Sn", "Sn", "Sn", "Sn", "Sn", "Ca", "Ca", "Sn", "Sn", "Sn", "Sn", "Sn", "Sn", "Ca", "Ca"], "cartesian_positions_angstrom": [[-2.987, 6.015, -17.892], [0.682, 3.318, -17.894], [-1.101, 0.834, -17.683], [-5.529, 6.054, -16.161], [-1.686, 7.954, -16.0], [-2.381, 3.547, -15.847], [-4.135, 9.618, -15.66], [0.885, 3.352, -14.923], [-3.866, 5.385, -13.667], [-1.887, 6.696, -13.636], [-1.88, 1.529, -13.596], [0.153, 5.452, -13.398], [-0.033, 0.079, -13.402], [-5.788, 6.828, -13.292], [-1.882, 8.115, -11.675], [-3.86, 4.124, -11.64], [-1.929, 2.751, -11.58], [-3.81, 9.493, -11.565], [0.005, 4.104, -11.474], [1.932, 2.758, -11.414], [-1.921, 6.814, -9.679], [-3.837, 5.432, -9.658], [-1.908, 1.385, -9.642], [-3.837, 10.875, -9.634], [0.01, 5.473, -9.582], [-5.755, 6.784, -9.556], [-1.924, 8.165, -7.731], [-3.836, 4.078, -7.72], [-1.908, 2.724, -7.701], [-3.844, 9.527, -7.698], [0.008, 4.093, -7.675], [1.928, 2.726, -7.66], [-1.921, 6.809, -5.787], [-5.764, 6.793, -5.756], [-1.918, 1.366, -5.773], [-3.84, 5.436, -5.782], [0.002, 0.002, -5.768], [0.002, 5.451, -5.758], [-3.846, 4.08, -3.846], [-3.846, 9.519, -3.846], [0.0, 4.08, -3.846], [-1.923, 8.159, -3.846], [1.923, 2.72, -3.846], [-1.923, 2.72, -3.846], [-1.923, 6.8, -1.923], [-5.77, 6.8, -1.923], [-1.923, 1.36, -1.923], [-3.846, 5.44, -1.923], [0.0, 0.0, -1.923], [0.0, 5.44, -1.923], [-3.846, 4.08, 0.0], [-3.846, 9.519, 0.0], [0.0, 4.08, 0.0], [-1.923, 8.159, 0.0], [1.923, 2.72, 0.0], [-1.923, 2.72, 0.0], [-1.923, 6.8, 1.923], [-5.77, 6.8, 1.923], [-1.923, 1.36, 1.923], [-3.846, 5.44, 1.923], [0.0, 0.0, 1.923], [0.0, 5.44, 1.923], [-3.846, 4.08, 3.846], [-3.846, 9.519, 3.846], [0.0, 4.08, 3.846], [-1.923, 8.159, 3.846], [1.923, 2.72, 3.846], [-1.923, 2.72, 3.846], [-1.927, 6.801, 5.779], [-5.775, 6.791, 5.76], [-1.926, 1.356, 5.766], [-3.85, 5.439, 5.77], [-0.006, -0.007, 5.778], [-0.005, 5.441, 5.77], [-0.002, 4.079, 7.696], [-3.854, 4.075, 7.692], [1.912, 2.702, 7.684], [-1.925, 2.721, 7.687], [-3.861, 9.5, 7.708], [-1.934, 8.157, 7.718], [-0.028, 5.466, 9.605], [-5.797, 6.781, 9.604], [1.939, 6.785, 9.597], [-3.846, 5.417, 9.629], [-7.699, 5.413, 9.642], [-1.945, 6.809, 9.661], [1.769, 2.741, 11.48], [-0.004, 4.214, 11.592], [-1.891, 2.688, 11.531], [-3.78, 4.055, 11.569], [-1.872, 8.22, 11.568], [-3.898, 9.474, 11.56], [-4.086, 6.609, 12.734], [1.156, 6.182, 13.245], [0.607, 1.995, 14.308], [-1.392, 7.27, 14.134], [-4.502, 9.728, 14.184], [-2.63, 4.05, 14.5], [-1.923, 1.468, 16.292], [0.065, 4.465, 16.376], [-5.79, 4.39, 15.715], [-4.031, 6.886, 16.034], [-2.894, 4.455, 17.835], [0.932, 1.708, 17.781], [-1.076, 7.267, 17.771], [3.097, 4.246, 17.858], [-0.075, 4.333, 19.42], [-1.956, 1.586, 19.559], [-3.866, 6.97, 19.635], [-5.685, 4.445, 19.509], [-0.995, 7.117, 21.13], [2.834, 4.464, 21.198], [-2.792, 4.337, 21.345], [0.965, 1.762, 21.246]]}, "structure_relaxed_in_r2scan": {"lattice_angstrom": [[3.846, 5.44, 0.0], [-7.693, 5.44, 0.0], [4.79, 0.809, 40.725]], "species": ["Sn", "Sn", "Sn", "Ca", "Sn", "Ca", "Sn", "Sn", "Si", "Si", "Si", "Si", "Si", "Si", "Si", "Si", "Si", "Si", "Si", "Si", "Si", "Si", "Si", "Si", "Si", "Si", "Si", "Si", "Si", "Si", "Si", "Si", "Si", "Si", "Si", "Si", "Si", "Si", "Si", "Si", "Si", "Si", "Si", "Si", "Si", "Si", "Si", "Si", "Si", "Si", "Si", "Si", "Si", "Si", "Si", "Si", "Si", "Si", "Si", "Si", "Si", "Si", "Si", "Si", "Si", "Si", "Si", "Si", "Si", "Si", "Si", "Si", "Si", "Si", "Si", "Si", "Si", "Si", "Si", "Si", "Si", "Si", "Si", "Si", "Si", "Si", "Si", "Si", "Si", "Si", "Si", "Si", "Ca", "Sn", "Ca", "Sn", "Sn", "Ca", "Sn", "Sn", "Sn", "Sn", "Sn", "Sn", "Ca", "Ca", "Sn", "Sn", "Sn", "Sn", "Sn", "Sn", "Ca", "Ca"], "cartesian_positions_angstrom": [[-2.986, 6.013, -17.899], [0.854, 3.452, -17.809], [-1.011, 0.796, -17.626], [-5.516, 6.005, -16.106], [-1.649, 7.954, -16.004], [-2.344, 3.61, -15.799], [-4.124, 9.53, -15.598], [0.887, 3.338, -14.864], [-3.875, 5.376, -13.641], [-1.906, 6.687, -13.63], [-1.888, 1.517, -13.606], [0.142, 5.454, -13.369], [-0.049, 0.075, -13.378], [-5.803, 6.802, -13.264], [-1.894, 8.111, -11.67], [-3.869, 4.111, -11.625], [-1.938, 2.736, -11.576], [-3.829, 9.481, -11.554], [-0.015, 4.101, -11.452], [1.909, 2.75, -11.406], [-1.936, 6.809, -9.676], [-3.852, 5.425, -9.656], [-1.926, 1.375, -9.642], [-3.851, 10.866, -9.627], [-0.01, 5.467, -9.565], [-5.772, 6.778, -9.55], [-1.934, 8.162, -7.73], [-3.845, 4.075, -7.72], [-1.923, 2.712, -7.7], [-3.857, 9.522, -7.692], [-0.007, 4.084, -7.666], [1.915, 2.721, -7.657], [-1.93, 6.807, -5.788], [-5.77, 6.792, -5.754], [-1.925, 1.362, -5.77], [-3.848, 5.43, -5.783], [-0.004, -0.001, -5.768], [-0.006, 5.447, -5.758], [-3.846, 4.08, -3.846], [-3.846, 9.519, -3.846], [0.0, 4.08, -3.846], [-1.923, 8.159, -3.846], [1.923, 2.72, -3.846], [-1.923, 2.72, -3.846], [-1.923, 6.8, -1.923], [-5.77, 6.8, -1.923], [-1.923, 1.36, -1.923], [-3.846, 5.44, -1.923], [0.0, 0.0, -1.923], [0.0, 5.44, -1.923], [-3.846, 4.08, 0.0], [-3.846, 9.519, 0.0], [0.0, 4.08, 0.0], [-1.923, 8.159, 0.0], [1.923, 2.72, 0.0], [-1.923, 2.72, 0.0], [-1.923, 6.8, 1.923], [-5.77, 6.8, 1.923], [-1.923, 1.36, 1.923], [-3.846, 5.44, 1.923], [0.0, 0.0, 1.923], [0.0, 5.44, 1.923], [-3.846, 4.08, 3.846], [-3.846, 9.519, 3.846], [0.0, 4.08, 3.846], [-1.923, 8.159, 3.846], [1.923, 2.72, 3.846], [-1.923, 2.72, 3.846], [-1.928, 6.801, 5.775], [-5.777, 6.798, 5.762], [-1.927, 1.363, 5.768], [-3.853, 5.44, 5.768], [-0.008, -0.004, 5.776], [-0.003, 5.439, 5.77], [0.002, 4.083, 7.694], [-3.858, 4.083, 7.691], [1.916, 2.702, 7.688], [-1.926, 2.731, 7.686], [-3.863, 9.513, 7.705], [-1.94, 8.164, 7.703], [-0.014, 5.47, 9.6], [-5.793, 6.79, 9.608], [1.941, 6.808, 9.602], [-3.845, 5.415, 9.627], [-7.698, 5.43, 9.631], [-1.938, 6.804, 9.629], [1.763, 2.754, 11.492], [0.004, 4.244, 11.604], [-1.889, 2.727, 11.534], [-3.791, 4.066, 11.58], [-1.874, 8.23, 11.517], [-3.899, 9.48, 11.542], [-4.04, 6.648, 12.663], [1.209, 6.219, 13.304], [0.662, 2.002, 14.308], [-1.381, 7.242, 14.056], [-4.438, 9.737, 14.175], [-2.61, 4.056, 14.454], [-1.828, 1.588, 16.389], [0.056, 4.393, 16.498], [-5.754, 4.25, 15.796], [-3.966, 6.903, 16.047], [-2.909, 4.4, 17.813], [1.043, 1.684, 17.863], [-1.018, 7.154, 17.976], [3.11, 4.29, 17.915], [0.059, 4.342, 19.651], [-1.878, 1.61, 19.726], [-3.849, 6.991, 19.726], [-5.706, 4.362, 19.632], [-0.977, 7.133, 21.355], [2.866, 4.411, 21.418], [-2.785, 4.356, 21.39], [1.004, 1.708, 21.412]]}}], "notes_on_the_results": {"notes": ["the search could add or remove atoms at the chemical potentials given, as if from a reservoir, and the interface energy includes what that gained; had the two crystals been their only source, with pure elements left over, the same cells would give 0.95 J/m², or less if those elements reacted in turn"]}, "run_times": ["structure search with the learned potential PET-MAD (114 atoms): 383 s on 16 vCPUs (Intel Xeon).", "r²SCAN relaxation in our DFT code (114 atoms): 149 s on 16 vCPUs (Intel Xeon).", "r²SCAN single point in our DFT code (114 atoms): 295 s on 16 vCPUs (Intel Xeon)."]}